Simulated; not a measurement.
{"formula": "Ag2Ga2Se3S", "space_group": "C2", "property": "point defect", "of": {"defect": "Si on Ga's site"}, "method": {"name": "HSE06 supercell at one k-point, with the atoms held where r²SCAN left them after a search in PBEsol, and corrected for its size", "program": "VASP 6.6.1, with our DFT code for the band gap and the permittivities, and pydefect 0.10.1 for the correction", "known_error": "Twenty donors' levels were 0.13 eV from measured ones on average, but the eight deeper than 0.1 eV were 0.3 off and the worst 1.2."}, "notes": ["Charges from +1 to −1 were calculated, in a supercell of 48 atoms whose images lie 10.9 Å apart. There, at one mean-value k-point, away from Γ, VASP relaxed eleven defect structures with PBEsol, and then, with r²SCAN, the best at each charge that the defect held. A relaxation stops, often at its first step in the second functional, once it is predicted to gain under 4 meV more in the first or 8 meV in the second, and that gain is counted. One that runs out of steps may have up to 50 meV left. The size correction (after Kumagai and Oba) uses a static permittivity of 10.1 to 10.4 by axis.", "Only the nearest neighbours are listed, so longer bonds may be left out.", "A shallow level's depth isn't the hybrid's own, since the model takes its mass and permittivity from the study in r²SCAN.", "The remaining notes are on the crystal's structure and ground state.", "r²SCAN puts Cu's and Ag's filled d levels too high, so such a compound's gap is typically 0.6 to 1.1 eV too narrow, and can close."], "caution": "Some of these results are doubtful; see the notes after them.", "structure": {"cell": {"a": 12.29, "b": 6.011, "c": 5.883, "beta": 118.43}, "sites": [["Ag", "4c", 0.1139, 0, 0.8276], ["Ga", "4c", 0.1246, 0.4961, 0.3764], ["Se", "2a", 0, 0.7206, 0], ["Se", "4c", 0.2429, 0.2359, 0.2699], ["S", "2b", 0, 0.3002, 0.5]], "relaxed_in": "r²SCAN", "starting_structure": "a calculated one from the Materials Project"}, "values": {"host_band_gap_eV": 1.64, "stable_charges": [1, 0], "transition_levels": [{"charges": "+1/0", "above_valence_band_eV": 1.63, "below_conduction_band_eV": 0.02, "kind": "shallow donor"}]}, "ground_state": {"method": "r²SCAN", "program": "our DFT code", "energy_above_hull_meV_per_atom": 2, "magnetic_order": "none"}, "notes_on_the_results": {"notes": ["VASP then ran HSE06 on two of the defect's structures and on the perfect cell, with the atoms held. Those are the states that were stable in r²SCAN or might become so, and the hybrid hasn't tested any other charge. The valence-band top is the perfect cell's highest level, moved by r²SCAN's step from its k-point to the true top, and the gap of 1.6 eV is HSE06's by our DFT code.", "As the Fermi level rises through the gap, the defect's charge goes from +1 to 0. (+1/0) is shallow: no deeper state of its electron was found, and a hydrogen-like model with a calculated band mass of 0.14 free-electron masses binds it by roughly 0.018 eV. No negative state was found to be stable in the gap.", "Counting from the valence-band top, the study from r²SCAN's energies, in the same gap, has (+1/0) shallow, about 0.018 eV from the conduction-band bottom by a hydrogen-like model.", "At a charge of +1, it has 1 S at 2.16 Å and 3 Se at 2.31 Å, where Ga had 1 S at 2.31 Å and 3 Se at 2.42 Å.", "In HSE06 some of the charge is in a band at a charge of 0, so that state is left out.", "These further numbers aren't settled. A state at a charge of 0 isn't counted, since some of the charge is in a band. If it is counted, then by HSE06's own states, at +1 and 0, (+1/0) lies 0.57 eV inside the conduction band. The energy of so spread an electron depends on the cell. At its one k-point, the perfect crystal's lowest empty level lies 0.93 eV above the conduction-band bottom, and the electron gains up to 0.11 eV by exchange with itself."]}, "run_times": {"this_property": ["Our DFT code, r²SCAN single point (8 atoms, 60 k-points): 11 s on 4 vCPUs (AMD EPYC).", "Our DFT code, HSE06 single point with band energies (8 atoms, 75 k-points, bands at 1 k-point): 1.7 min on 16 vCPUs (AMD EPYC).", "Our DFT code, r²SCAN single point with band energies (8 atoms, 5×5×5 k-mesh, bands at 4 k-points): 20 s on 4 vCPUs (AMD EPYC).", "Our DFT code, r²SCAN DFPT Γ-point phonons, permittivity and Born charges with their ground state (8 atoms, 135 k-points, 594-point k-mesh for the density and further k-points of its own for the field's response): 5.2 min on 16 vCPUs (AMD EPYC).", "pydefect, finite-size charge corrections, 12 runs: 2 to 3 s each on 4 vCPUs (AMD EPYC), summing to 25 s.", "Its runs, timed or not, include those on the perfect crystal, and the semilocal search for the defect's structures."]}}